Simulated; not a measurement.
{"formula": "BaV2(P2O7)2", "space_group": "P-1", "property": "surface energy and band edges", "of": {"face": "(0 0 1)", "termination": "O, with PO at 1.40 Å beneath it as cut"}, "method": {"name": "r²SCAN+U (U = 1 eV on V) on a slab, with HSE06 for the band edges that are marked so", "program": "dft", "known_error": "Magnets with a gap are untested, and on ten faces of other crystals ionisation energies were on average 0.8 eV too low in r²SCAN and 0.4 eV off in HSE06, and up to 1.7 and 1.1 too low. No slab in those tests had a U."}, "notes": ["The slab was started in the crystal's magnetic order, and no other was tried at the face.", "The band edges are the crystal's own, and leave out the face's states in the gap.", "The moments are sizes, for each element's outermost atoms, however deep those lie. Each is within a sphere whose radius is about 0.4 of its atom's shortest bond, so a change in that bond at the face changes the value by that alone.", "The cut isn't flat, but goes round some atoms.", "The cut breaks 5.3 V–O (1.95 Å) bonds per nm², for the two new faces together.", "The slab is bare and stoichiometric. A learned potential (PET-OMat) chose its cut and starting positions, from which r²SCAN+U relaxed it, with its middle held. A reconstruction may have been missed.", "The remaining notes are on the crystal's structure and ground state.", "In our tests on oxides, the gap in r²SCAN with a U missed measured ones by 0.5 eV on average, and was about as often too wide as too narrow.", "r²SCAN+U can choose the wrong magnetic order, or give one to a crystal that really has none."], "caution": "Some of these results are doubtful; see the notes after them.", "values": {"surface_energy_J_per_m2": 0.74, "ionisation_energy_eV": 7.85, "electron_affinity_eV": 6.28, "ionisation_energy_hse06_eV": 8.89, "electron_affinity_hse06_eV": 5.65, "gap_at_face_eV": 1.37, "empty_surface_states_below_conduction_bottom_eV": 0.2, "tensile_surface_stress_averaged_over_directions_N_per_m": 1.0, "outer_atoms_move_out_from_slab_middle_A": {"O": -0.01}, "moment_within_spheres_of_topmost_atoms_μB": {"V": 1.54}, "their_moment_within_spheres_in_the_crystal_μB": {"V": 1.54}}, "structure": {"cell": {"a": 6.158, "b": 6.31, "c": 7.912, "alpha": 96.44, "beta": 101.26, "gamma": 105.72}, "sites": [["Ba", "1a", 0, 0, 0], ["V", "2i", 0.3789, 0.6946, 0.2296], ["P", "2i", 0.1854, 0.47, 0.8096], ["P", "2i", 0.4792, 0.2468, 0.3341], ["O", "2i", 0.0628, 0.6764, 0.2612], ["O", "2i", 0.2176, 0.6462, 0.9674], ["O", "2i", 0.261, 0.601, 0.6589], ["O", "2i", 0.3108, 0.3609, 0.2429], ["O", "2i", 0.3355, 0.3144, 0.8463], ["O", "2i", 0.4327, 0.0233, 0.2175], ["O", "2i", 0.472, 0.2314, 0.521]], "relaxed_in": "r²SCAN+U (U = 1 eV on V)", "starting_structure": "a calculated one from the Materials Project", "slab": {"atoms": 63, "thickness_A": 22.9, "surface_cell": {"a": 6.16, "b": 6.31, "gamma": 105.7}}}, "ground_state": {"method": "r²SCAN+U", "program": "dft", "energy_above_hull_meV_per_atom": 0, "magnetic_order": "ferromagnetic", "kind_of_order_is_decided_in_this_method": false}, "notes_on_the_results": {"notes": ["In HSE06 the crystal and the slab may have their open shells in different states, so its band edges are less sure.", "In the slab's middle, the orbitals that have a U started from the crystal's own filling. Near its faces they went on from a thinner slab's, which had started from that too. The free atoms were slightly shaken. Some or all of the outer V ions ended in another filling than the crystal's. The outer ions' other fillings weren't searched, and one may lie lower.", "The remaining notes are on the crystal's structure and ground state.", "The magnetic order is undecided, since the lowest states are too close to rank with confidence.", "The gap depends on the order: in r²SCAN+U and on the same k-points, another state, with opposed spins and no net moment, has a gap that is 0.18 eV wider."]}, "run_times": {"this_property": ["The learned potential PET-OMat, first guess at the structure, which DFT may not use (21 atoms): 9 s on 4 vCPUs (AMD EPYC).", "The learned potential PET-OMat, screening and relaxations of candidate slabs, 5 runs: from 2.2 min (at most 96 atoms, 1 face) to 12 min (at most 96 atoms, 14 faces) on 16 vCPUs (AMD EPYC), summing to 27 min.", "r²SCAN+U relaxation in a fixed cell, 9 runs (spin-polarised): from 40 s (21 atoms, 60 k-points, 6 steps) to 17 min (126 atoms, 6 k-points, cell with vacuum, 8 steps) on 16 vCPUs (AMD EPYC), summing to 36 min.", "r²SCAN+U single point, 12 runs (spin-polarised): from 15 s (21 atoms, 60 k-points) to 3.0 min (126 atoms, 6 k-points, cell with vacuum) on 16 vCPUs (AMD EPYC), summing to 13 min.", "r²SCAN+U single point with band energies, 4 runs (spin-polarised): from 10 s (21 atoms, 30 k-points, bands at 1 k-point) to 7.1 min (126 atoms, 6 k-points, bands at 17 k-points, cell with vacuum) on 16 vCPUs (AMD EPYC), summing to 13 min.", "HSE06 single point with band energies (21 atoms, 30 k-points, bands at 3 k-points, spin-polarised): 69 s on 16 vCPUs (AMD EPYC).", "HSE06 single point, 2 runs (42 atoms, 4 k-points, spin-polarised, cell with vacuum): 29 to 76 min each on 16 vCPUs (AMD EPYC).", "HSE06 single point (84 atoms, 2 k-points, spin-polarised, cell with vacuum): 55 min on 32 vCPUs (AMD EPYC).", "Together these used 82 vCPU-hours.", "These runs were for 3 cuts of its faces together."]}}